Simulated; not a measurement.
{"formula": "GaSe", "space_group": "P6_3mc", "property": "point defect", "of": {"defect": "As on Se's site", "site": ["Se", "2b", "1/3", "2/3", 0.6116]}, "method": {"name": "DD-RSH-CAM supercell at one k-point, with the atoms held where r²SCAN+rVV10 left them after a search in PBEsol, and corrected for its size", "program": "VASP 6.6.1, with our DFT code for the band gap and the permittivities, and pydefect 0.10.1 for the correction", "known_error": "Four deep acceptors' levels were 0.4 to 1.2 eV deeper than measured."}, "notes": ["The exact exchange is cut off at 9.5 Å, the radius of a sphere of the supercell's volume, but the nearest images lie only 11.3 Å apart. A bond's or an ion's electrons spread over an Å or two, so they partly exchange with their own copies, which lowers the valence band, and can put a level in DD-RSH-CAM too high in the gap by perhaps 0.2 eV.", "The remaining notes are on the crystal's structure and ground state.", "The gap in r²SCAN+rVV10 is typically 20 to 30% too narrow, by our tests."], "caution": "Some of these results are doubtful; see the notes after them.", "values": {"stable_charges": null, "transition_levels": null}, "structure": {"cell": {"a": 3.755, "c": 32.175}, "sites": [["Ga", "2a", 0, 0, 0], ["Ga", "2a", 0, 0, 0.0756], ["Ga", "2b", "1/3", "2/3", 0.2496], ["Ga", "2b", "1/3", "2/3", 0.3252], ["Se", "2a", 0, 0, 0.2137], ["Se", "2a", 0, 0, 0.3612], ["Se", "2b", "1/3", "2/3", 0.464], ["Se", "2b", "1/3", "2/3", 0.6116]], "relaxed_in": "r²SCAN+rVV10", "starting_structure": "a measured one from the Crystallography Open Database"}, "ground_state": {"method": "r²SCAN+rVV10", "program": "our DFT code", "energy_above_hull_meV_per_atom": 0, "magnetic_order": "none"}, "notes_on_the_results": {"notes": ["Charges from +1 to −1 were calculated, in a supercell of 144 atoms whose images lie 11.3 Å apart. There, at one mean-value k-point, away from Γ, VASP relaxed ten defect structures with PBEsol, and then, with r²SCAN+rVV10, the best at each charge that the defect held. A relaxation stops, often at its first step in the second functional, once it is predicted to gain under 4 meV more in the first or 8 meV in the second, and that gain is counted. One that runs out of steps may have up to 50 meV left. The size correction (after Kumagai and Oba) uses a static permittivity taken as 6.0 to 10.3 by axis. In our DFT code's perturbation theory with r²SCAN a polar vibration is too near zero in frequency to fix the permittivity, and that vibration is taken as real and very soft. Of three sites it is on the one that is lowest at a charge of −1, by 0.02 and 0.02 eV in PBEsol. Its other charges were started only there, and on another site its levels may differ. Of the four sites that Se has, only three were calculated.", "VASP then ran DD-RSH-CAM on two of the defect's structures and on the perfect cell, with the atoms held. Those are the states that were stable in r²SCAN or might become so, and the hybrid hasn't tested any other charge. The valence-band top is the perfect cell's highest level, moved by r²SCAN's step from its k-point to the true top, and the gap of 2.2 eV is DD-RSH-CAM's by our DFT code. DD-RSH-CAM's share of exact exchange falls from 100% at short range to 15% at long range, which is the inverse of the crystal's electronic permittivity, and is half way between at 0.4 Å.", "Its levels in DD-RSH-CAM aren't settled, since the exact exchange reaches too far for a supercell of this shape.", "Counting from the valence-band top, the study from r²SCAN+rVV10's energies, in HSE06's gap of 1.9 eV, has (0/−1) at 0.08 eV. That puts (0/−1) 1.78 eV below HSE06's conduction-band bottom.", "These further numbers aren't settled. By DD-RSH-CAM's own states, at 0 and −1, (0/−1) lies 0.53 eV above the valence-band top."]}, "run_times": {"this_property": ["Our DFT code, r²SCAN DFPT permittivity and Born charges with their ground state (16 atoms, 64 k-points, 288-point k-mesh for the density and further k-points of its own for the field's response): 2.4 min on 16 vCPUs (AMD EPYC).", "Our DFT code, RPA@r²SCAN dielectric matrix at one q-point with its ground state (16 atoms, 4 k-points, 1,639 empty bands, 150 eV screening cutoff): 2.0 min on 16 vCPUs (Intel Xeon).", "Our DFT code, DD-RSH-CAM single point (16 atoms, 49 k-points): 1.8 min on 16 vCPUs (Intel Xeon).", "Our DFT code, DD-RSH-CAM's screened stand-in single point with band energies (16 atoms, 49 k-points, bands at 3 k-points): 2.8 min on 16 vCPUs (Intel Xeon).", "Our DFT code, r²SCAN single point, 2 runs (16 atoms): 11 s (36 k-points) and 18 s (200 k-points) on 4 vCPUs (AMD EPYC).", "Our DFT code, r²SCAN single point with band energies, 2 runs (16 atoms, 36 k-points): 21 s (bands at 42 k-points) and 29 s (bands at 3 k-points) on 4 vCPUs.", "Our DFT code, HSE06 single point with band energies (16 atoms, 49 k-points, bands at 3 k-points): 3.7 min on 16 vCPUs (Intel Xeon).", "Our DFT code, r²SCAN single point with band energies (16 atoms, 64 k-points, bands at 4 k-points): 18 s on 4 vCPUs (Intel Xeon 6975P-C).", "Our DFT code, r²SCAN DFPT Γ-point phonons, permittivity and Born charges with their ground state (16 atoms, 64 k-points, 288-point k-mesh for the density and further k-points of its own for the field's response): 3.0 min on 16 vCPUs (AMD EPYC).", "pydefect, finite-size charge corrections, 11 runs: 3 to 5 s each on 4 vCPUs, summing to 45 s.", "Its runs, timed or not, include those on the perfect crystal, and the semilocal search for the defect's structures."]}}